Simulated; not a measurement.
{"formula": "TiMo2Al", "space_group": "F-43m", "property": "optical response and colour of a metal", "method": {"name": "r²SCAN", "program": "dft", "known_error": "In our tests on 21 metals, its reflectance near 633 nm missed the measured one by 4 percentage points in the median, but by 19 to 28 in copper, TiN and AuAl₂, and in an earlier test by 38 in VN."}, "notes": ["The spectrum is that of independent particles, without local fields or spin–orbit coupling. The free electrons' damping isn't calculated, but taken as 0.1 eV. The transitions between bands are smeared by 0.1 eV, and their lifetimes, which would smooth peaks and dips, are left out.", "A reflectance is a flat surface's at normal incidence, and the colour is that of its mirror reflection in daylight. They and ε are means over polarisations. The film is free-standing and has that mean ε, and the sunlight is AM1.5G. The sphere is far smaller than the wavelength, and a value for a range is a mean over photon energy. The dip is the lowest clear local minimum from 390 to 750 nm, and its place is only rough.", "The lowest plasmon is taken as the first energy at which ε₁ rises through zero with an ε₂ under 2, or under 5 if that zero is sharp. The strongest peak of energy loss can lie far higher. Over 8 eV ε₁ often grazes zero, so the plasmon can be many eV wide, and another zero could have counted. Its energy hasn't been tested against measurement."], "structure": {"cell": {"a": 6.283}, "sites": [["Ti", "4a", 0, 0, 0], ["Mo", "4b", 0.5, 0.5, 0.5], ["Mo", "4c", 0.25, 0.25, 0.25], ["Al", "4d", 0.75, 0.75, 0.75]], "relaxed_in": "r²SCAN", "starting_structure": "a calculated one from the Open Quantum Materials Database"}, "values": {"unscreened_plasma_energy_of_free_electrons_eV": 3.71, "lowest_plasmon_eV": 18.45, "interband_onset_eV": null, "reflectance_percent": {"450 nm": 56, "550 nm": 55, "633 nm": 54, "650 nm": 55}, "permittivity_at_633_nm": {"ε1": 3.5, "ε2": 23}, "dip_in_reflectance": {"wavelength_nm": 600, "reflectance_percent": 51}, "interband_ε2": {"0.5 eV": 49, "0.75 eV": 19, "1 eV": 53, "1.25 eV": 52, "1.5 eV": 39, "2 eV": 22, "3 eV": 25, "5 eV": 10}, "colour_CIELAB": {"L*": 79, "a*": -2, "b*": -2, "C*": 3}, "sunlight_absorbed_by_an_opaque_piece_percent": 40, "daylight_through_a_10_nm_film_percent": 17, "absorption_of_a_small_sphere_in_water_um2_per_um3": {"400 to 700 nm": 9.4, "700 to 1350 nm": 3.3}, "mean_interband_ε2_from_800_to_2500_nm": 40}, "ground_state": {"method": "r²SCAN", "program": "dft", "energy_above_hull_meV_per_atom": 92, "magnetic_order": "none"}, "notes_on_the_results": {"notes": ["The mean ε₁ first rises through zero at 0.67 eV, but with an ε₂ of 22 that is too damped to count as a plasmon. The lowest zero that is sharp, or has little loss, is the plasmon at 18.45 eV.", "Up to 8 eV, the mean ε₂ of the transitions between bands has local peaks of 52 at 1.1 eV and 28 at 2.5 eV. It is already over 1 at 0.3 eV, the lowest energy that is looked at, so no onset is given. A clear window, in which it stays under 1 just above the plasmon, is looked for only where the plasmon lies under 5 eV.", "Between 0.5 and 5 eV, a small sphere of it in water absorbs with its most prominent peak at 2.04 eV, where its cross-section for each volume is 8.6 μm² per μm³ and ε is 5.6 + 22i. By 5 eV that cross-section has risen further, to 49. The sphere's plasmon needs ε₁ near −3.5 and a small ε₂."]}, "run_times": {"this_property": ["r²SCAN single point with independent-particle optics (4 atoms, 1,024 k-points, 57 bands, k·p interpolation between the k-points): 29 s on 4 vCPUs (Intel Xeon)."]}}